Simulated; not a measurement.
{"formula": "Sr3WN4", "space_group": "C2/c", "property": "electric field gradients and quadrupole couplings", "method": {"name": "r²SCAN", "program": "dft", "known_error": "In our tests on 74 crystals, 83 quadrupole couplings of various elements lay typically 10% from the measured ones, and within 25% four times in five, though small ones can be far off."}, "notes": ["The gradients are for atoms at rest. Vzz is the tensor's principal value of largest size. A coupling is the size of eQVzz/h, for the isotope's tabulated quadrupole moment Q (Stone, IAEA, INDC(NDS)-0833, 2021). A site's number counts its element's sites in the structure's order.", "Spin–orbit coupling is left out, which can move the gradients at and beside W. In our tests it moved some heavy elements' by next to nothing, and Bi's in Bi₂Se₃ by over half.", "We haven't compared a gradient at W1 and W2 with measurement, so the known error doesn't cover it.", "The remaining notes are on the crystal's structure and ground state.", "The gap in r²SCAN is typically 20 to 30% too narrow, by our tests."], "caution": "Some of these results are doubtful; see the notes after them.", "structure": {"cell": {"a": 17.885, "b": 10.337, "c": 9.929, "beta": 98.07}, "sites": [["Sr", "4e", 0, 0.0151, 0.25], ["Sr", "8f", 0.0222, 0.3388, 0.5887], ["Sr", "8f", 0.1534, 0.2342, 0.0999], ["Sr", "8f", 0.1774, 0.1287, 0.4536], ["Sr", "8f", 0.1858, 0.4653, 0.7996], ["W", "4e", 0, 0.3359, 0.25], ["W", "8f", 0.1756, 0.1478, 0.7883], ["N", "8f", 0.0508, 0.2237, 0.378], ["N", "8f", 0.0655, 0.4346, 0.1576], ["N", "8f", 0.0977, 0.2538, 0.836], ["N", "8f", 0.139, 0.0017, 0.692], ["N", "8f", 0.2348, 0.2464, 0.6842], ["N", "8f", 0.2394, 0.0943, 0.9436]], "relaxed_in": "r²SCAN", "starting_structure": "a guess, made by putting other elements into another crystal's structure, and relaxing or resizing it with learned potentials"}, "values": {"sites": {"Sr1": {"Vzz_1e21_V_per_m2": 11.0, "asymmetry": 0.89, "isotope": "87Sr", "quadrupole_coupling_size_MHz": 81.2, "highest_NQR_line_MHz": 12.6}, "Sr2": {"Vzz_1e21_V_per_m2": 5.61, "asymmetry": 0.57, "isotope": "87Sr", "quadrupole_coupling_size_MHz": 41.4, "highest_NQR_line_MHz": 6.71}, "Sr3": {"Vzz_1e21_V_per_m2": -4.65, "asymmetry": 0.72, "isotope": "87Sr", "quadrupole_coupling_size_MHz": 34.3, "highest_NQR_line_MHz": 5.47}, "Sr4": {"Vzz_1e21_V_per_m2": -3.51, "asymmetry": 0.92, "isotope": "87Sr", "quadrupole_coupling_size_MHz": 25.9, "highest_NQR_line_MHz": 4.0}, "Sr5": {"Vzz_1e21_V_per_m2": -6.5, "asymmetry": 0.94, "isotope": "87Sr", "quadrupole_coupling_size_MHz": 47.9, "highest_NQR_line_MHz": 7.39}, "W1": {"Vzz_1e21_V_per_m2": 17.9, "asymmetry": 0.72}, "W2": {"Vzz_1e21_V_per_m2": -6.39, "asymmetry": 0.65}, "N1": {"Vzz_1e21_V_per_m2": 2.28, "asymmetry": 0.85, "Vzz_axis": "at 75° to its shortest bond (to W)", "isotope": "14N", "quadrupole_coupling_size_MHz": 1.13, "highest_NQR_line_MHz": 1.08}, "N2": {"Vzz_1e21_V_per_m2": -1.61, "asymmetry": 1.0, "isotope": "14N", "quadrupole_coupling_size_MHz": 0.794, "highest_NQR_line_MHz": 0.793}, "N3": {"Vzz_1e21_V_per_m2": -2.25, "asymmetry": 0.7, "Vzz_axis": "towards a neighbouring W", "isotope": "14N", "quadrupole_coupling_size_MHz": 1.11, "highest_NQR_line_MHz": 1.03}, "N4": {"Vzz_1e21_V_per_m2": -2.54, "asymmetry": 0.28, "Vzz_axis": "towards a neighbouring W", "isotope": "14N", "quadrupole_coupling_size_MHz": 1.25, "highest_NQR_line_MHz": 1.03}, "N5": {"Vzz_1e21_V_per_m2": -2.17, "asymmetry": 0.97, "Vzz_axis": "towards a neighbouring W", "isotope": "14N", "quadrupole_coupling_size_MHz": 1.07, "highest_NQR_line_MHz": 1.06}, "N6": {"Vzz_1e21_V_per_m2": 1.75, "asymmetry": 0.52, "Vzz_axis": "at 84° to its shortest bond (to W)", "isotope": "14N", "quadrupole_coupling_size_MHz": 0.864, "highest_NQR_line_MHz": 0.759}}}, "ground_state": {"method": "r²SCAN", "program": "dft", "energy_above_hull_meV_per_atom": 0, "magnetic_order": "none"}, "notes_on_the_results": {"notes": ["By Löwdin's projections, N1's p orbital along the axis of Vzz holds 1.37 electrons, and the two across it 1.40 each on average; N3's p orbital along the axis of Vzz holds 1.41 electrons, and the two across it 1.40 each on average; N4's p orbital along the axis of Vzz holds 1.40 electrons, and the two across it 1.38 each on average. These counts move charge from anions to cations, so they compare only between sites with like neighbours, and to about 0.03 electron. In our tests an imbalance of under 0.2 electron followed the gradient poorly.", "Where the asymmetry is near 1, Vzz's sign and axis say little."]}, "run_times": {"this_property": ["r²SCAN single point with electric field gradients (48 atoms, 48 k-points): 49 s on 16 vCPUs (Intel Xeon).", "r²SCAN single point (48 atoms, 48 k-points): 47 s on 16 vCPUs (Intel Xeon).", "Together these used 26 vCPU-minutes."]}}